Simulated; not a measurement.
{"formula": "LaFe2C3", "space_group": "Cmcm", "property": "magnetic ground state among collinear orders", "method": {"name": "r²SCAN", "program": "dft", "known_error": "On metals of V to Ni other than oxides and halides in our tests, it told rightly whether a magnet has a net moment or is an antiferromagnet in 82 of 96, made strong magnets' net moments 14% too large on average, and gave moments to 13 of 22 that have no magnetic order. Its competing phases and elements may have used any of our builds. Put on one zero, their energies agreed within 0.13 meV per atom in nine of ten, but about one magnetic run in fifty ended in another state."}, "notes": ["The moments are spins alone, and a site's is that within a sphere whose radius is about 0.4 of its atom's shortest bond.", "r²SCAN puts the magnetic metals Cr, Fe and Co too low in energy beside many of their compounds, so one that has been made can seem unstable, most of all where that element is among its competing phases.", "Plain r²SCAN's moments in the antiferromagnetic metals that we tested were about right where the measured ones are large, but 1 to 2 μB too high where those are about 2 μB or less. Plain r²SCAN also gives moments, small or large, to many metals that have no magnetic order."], "caution": "Some of these results are doubtful; see the notes after them.", "values": {"magnetic_order": "antiferromagnetic", "kind_of_order_is_decided_in_this_method": true, "net_moment_μB_per_formula_unit": 0.0, "site_moments_μB": {"Fe": [1.55, -1.55]}, "list_of_orders": [{"order": "the ground state's order (spins opposed in all of the Fe–Fe pairs at 2.43 Å, none at 2.51 Å, all at 4.00 Å and 1/4 at 4.87 Å)", "energy_meV_per_magnetic_atom": -70}, {"order": "spins opposed in all of the Fe–Fe pairs at 2.43 Å, all at 2.51 Å, all at 4.00 Å and half at 4.87 Å", "energy_meV_per_magnetic_atom": -29}, {"order": "spins opposed in none of the Fe–Fe pairs at 2.43 Å, none at 2.51 Å, none at 4.00 Å and half at 4.87 Å (0.7 μB on Fe)", "energy_meV_per_magnetic_atom": -3.3}, {"order": "parallel spins (0.7 μB on Fe)", "energy_meV_per_magnetic_atom": 0}]}, "structure": {"cell": {"a": 6.511, "b": 9.644, "c": 4.869}, "sites": [["La", "4c", 0, 0.2101, 0.25], ["Fe", "8e", 0.3069, 0, 0], ["C", "4c", 0, 0.575, 0.25], ["C", "8g", 0.1056, 0.9218, 0.25]], "relaxed_in": "r²SCAN", "starting_structure": "a calculated one from the Alexandria database"}, "ground_state": {"method": "r²SCAN", "program": "dft", "energy_above_hull_meV_per_atom": 152}, "notes_on_the_results": {"notes": ["By their coarse meshes of k-points, the list's energies can be several meV off.", "Spins are opposed in all of the Fe–Fe pairs at 2.43 Å and in none at 2.51 Å.", "This is the lowest state found from 31 collinear starts. The list's distances and energies, per Fe, are from rougher runs with fewer k-points, on one structure close to the final one. With the two compared states relaxed and with the full k-points, this state lies 35 meV per Fe below parallel spins. The list leaves out further states, from +9.5 up.", "In its magnetic order, a distortion strains the crystal by up to 0.4%, which is averaged out in the structure that is given."]}}